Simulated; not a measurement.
{"what": "The passage of one Ta atom through monolayer 1H-MoS₂ with no defect, at 6% biaxial tension.", "series": ["Metals through monolayer 1H-MoS₂ with no defect, at 6% biaxial tension (the metal changes)", "Ta through monolayer 1H-MoS₂ with no defect, under biaxial tension (the strain changes)"], "method": "Plane-wave PAW DFT in our DFT code, with a smooth cutoff about 450 eV, Gaussian smearing of 0.01 eV, a dipole correction and a search for lower electronic states at each minimum and top. Structures, and every value that names no other method, are from r²SCAN+rVV10 on Γ alone, at its own lattice constant. The values of HSE06+rVV10, rev-vdW-DF2, RPBE are single points at those structures, and not their own minima or saddles. HSE06's rVV10 has our DFT code's own fitted damping. RPBE has no dispersion. Each value under energies includes the change that r²SCAN+rVV10 gave on a Γ-centred 3×3 k-mesh. The periodic cell is neutral, with one guest, and the sheet free-standing, with no substrate, metal film or field. Energies are static, with no zero-point or thermal terms, and with collinear spin and no spin–orbit coupling.", "search": "The learned potential PET-MAD-S 1.6 proposed the structures: it dropped the atom on up to ten spots of each face (or of one, where they're alike) and put it at 16 random places in the sheet, all within 2.5 Å of the cell's middle, and relaxed 11 ways through, of which 1 had its minima relaxed in DFT. The minima and tops given here were then relaxed in r²SCAN+rVV10, with every atom free and the cell fixed, the tops by a climbing elastic band. The atom was also dropped on any of the usual sites that those lacked in r²SCAN+rVV10 itself. The path is the lowest over all those hops, which may be joined through copies by symmetry. Hops that looked far lower than the highest weren't climbed. No path was tried on which the atom stays behind in place of one of the sheet's, so a lower route may exist.", "lab_check": "The barriers are unchecked, as we found no measured one for a metal's passage through a known opening. Against related measurements, mostly on supported sheets or bulk crystals, r²SCAN+rVV10 missed two of our marks. Taking a top under the free atom's energy plus 0.3 eV as passable, it gave 4 of 5 reported outcomes (3 of them inferred with DFT's help), but not the only one that was blocked, Au at bilayer silica. For K on graphene it gave a binding 46% (0.46 eV) stronger, and a height just over 7% lower, than those on graphite, against marks of 25% and 7%. It met our marks on 6 bond lengths in graphene's holes (1.2% off on average; 4 are EXAFS fits of N-doped carbon powders) and on adatoms' sites and magnetism (5 of 6 right, but not Co's site).", "known_errors": "The search can miss a lower path or minimum. A second one, with other random starts and twice the effort, moved 5 of 58 random cases' barriers by over 0.1 eV: one down by 0.4 eV (53%), and four up by 8 to 14%. Another learned potential led DFT to a barrier over 0.1 eV lower in 2 of 27 (by 4 to 5%), and to such a deeper minimum in 1 of 28 (by 7% of its binding). Cells about twice as large moved 10 barriers by 0.05 eV on average (1.5% of their mean, but 45% of the smallest), and their binding energies by up to 7%, though the cases that depend most on the k-mesh weren't among them. In 4 cases VASP, on the same structures, differed by up to 0.02 eV in the barrier (at most 8%) and up to 0.13 eV in the binding energy (29% of that one).", "definitions": "A minimum counts if the guest has pulled none of the sheet's atoms from its place, or else only where no other was found. A landing is the lowest such one that an atom dropped from that side relaxed into, which can lie within the sheet, or at which the proposed paths stopped at over 2.1 Å from the middle on that side, if the way from there has the same top. A barrier is the path's top over that landing, so it leaves out the energy to get away again afterwards. The binding energy is the free atom's and the empty sheet's, less that of the deepest minimum that counts, which needn't lie on the path. A height is over the sheet's middle plane, as that lies about the atom. The solid metal is bcc Ta.", "doubts": ["Some of these results are doubtful; see the notes after them."], "empty_sheet": {"cell": "Mo27S54", "unstrained_lattice_constant_A": 3.172, "faces_are_alike": true, "widest_straight_channel_radius_to_the_nuclei_A": 1.94, "cell_moment_muB": {"r²SCAN+rVV10": 0.0, "HSE06+rVV10": 0.0, "rev-vdW-DF2": 0.0, "RPBE": 0.0}, "highest_filled_and_lowest_empty_level_from_the_upper_vacuum_eV": {"r²SCAN+rVV10": [-5.82, -5.29], "HSE06+rVV10": [-6.12, -5.25]}}, "free_atom_moment_muB": {"r²SCAN+rVV10": 3.0, "HSE06+rVV10": 3.0, "rev-vdW-DF2": 3.0, "RPBE": 3.0}, "outcome": "A trap lies on the path, out of which the atom has to climb about 1.7 eV in r²SCAN+rVV10, more than the barrier from above. In its deepest minimum the guest has opened a bond of the sheet, and pushed one Mo 1.6 Å from its site. That minimum still counts, as each atom keeps at least half of its bonds.", "energies": {"barrier_from_above_eV": {"r²SCAN+rVV10": 1.29, "HSE06+rVV10": 0.84, "rev-vdW-DF2": 1.33, "RPBE": 1.33}, "binding_energy_eV": {"r²SCAN+rVV10": 6.81, "HSE06+rVV10": 7.94, "rev-vdW-DF2": 6.45, "RPBE": 5.37}, "top_over_the_free_atom_eV": {"r²SCAN+rVV10": -5.07, "HSE06+rVV10": -5.7, "rev-vdW-DF2": -4.83, "RPBE": -3.86}, "top_over_the_deepest_minimum_eV": {"r²SCAN+rVV10": 1.74, "HSE06+rVV10": 2.24, "rev-vdW-DF2": 1.62, "RPBE": 1.51}, "deepest_minimum_over_the_solid_metal_eV": {"r²SCAN+rVV10": 1.49}, "top_over_the_solid_metal_eV": {"r²SCAN+rVV10": 3.23}}, "deepest_minimum": {"nearest_neighbours_A": {"S": [2.42, 2.42, 2.59, 2.59, 2.65, 2.65], "Mo": [2.59, 2.65, 2.84]}, "guest_hirshfeld_moment_muB": 0.2, "guest_bader_charge_e": 1.66, "sheet_bonds_opened": ["Mo–S from 2.45 to 4.24 Å", "Mo–S from 2.45 to 4.24 Å"], "sheet_bonds_made": ["Mo–S from 4.16 to 2.55 Å", "Mo–S from 4.16 to 2.55 Å"], "largest_move_of_a_sheet_atom_A": 1.63, "cell_moment_muB": {"r²SCAN+rVV10": 1.0, "HSE06+rVV10": 1.0, "rev-vdW-DF2": 1.0, "RPBE": 1.0}, "highest_filled_and_lowest_empty_level_from_the_upper_vacuum_eV": {"r²SCAN+rVV10": [-5.82, -5.39], "HSE06+rVV10": [-6.2, -5.32]}}, "top_of_the_path": {"nearest_neighbours_A": {"S": [2.32, 2.42, 2.46, 2.52], "Mo": [2.59, 2.59, 2.94]}, "guest_hirshfeld_moment_muB": 0.04, "guest_bader_charge_e": 1.55, "sheet_bonds_opened": ["Mo–S from 2.45 to 3.20 Å", "Mo–S from 2.45 to 4.22 Å"], "largest_move_of_a_sheet_atom_A": 1.12, "cell_moment_muB": {"r²SCAN+rVV10": 1.0, "HSE06+rVV10": 1.0, "rev-vdW-DF2": 1.0, "RPBE": 1.0}, "highest_filled_and_lowest_empty_level_from_the_upper_vacuum_eV": {"r²SCAN+rVV10": [-5.53, -5.27], "HSE06+rVV10": [-5.93, -5.12]}, "energy_of_bending_the_sheet_alone_eV": 4.68}, "structures": {"about": "Cartesian positions in Å, from r²SCAN+rVV10, of the guest and of 24 of the sheet's atoms about its way.", "cell": [[15.132, 8.737, 0.0], [-15.132, 8.737, 0.0], [0.0, 0.0, 17.0]], "empty": ["Mo 3.36 1.94 0.00", "Mo 0.00 1.94 0.00", "S 1.68 0.97 1.50", "S 1.68 0.97 -1.50", "S 0.00 3.88 1.50", "S 0.00 3.88 -1.50", "Mo -3.36 -3.88 0.00", "S -1.68 -4.85 1.50", "S -1.68 -4.85 -1.50", "Mo 0.00 -3.88 0.00", "S 1.68 -4.85 1.50", "S 1.68 -4.85 -1.50", "Mo -1.68 -0.97 0.00", "S 0.00 -1.94 1.50", "S 0.00 -1.94 -1.50", "Mo 3.36 -3.88 0.00", "Mo 1.68 -0.97 0.00", "S 3.36 -1.94 1.50", "S 3.36 -1.94 -1.50", "S -3.36 -1.94 1.50", "S -3.36 -1.94 -1.50", "Mo -3.36 1.94 0.00", "S -1.68 0.97 1.50", "S -1.68 0.97 -1.50"], "deepest_minimum": ["Ta -0.29 -0.33 0.00", "Mo 3.31 1.87 0.00", "Mo -0.01 2.31 0.00", "S 1.58 0.88 1.45", "S 1.58 0.88 -1.45", "S 0.00 4.11 1.56", "S 0.00 4.11 -1.56", "Mo -3.46 -3.94 0.00", "S -1.66 -4.79 1.48", "S -1.66 -4.79 -1.48", "Mo 0.17 -3.97 0.00", "S 1.82 -4.93 1.50", "S 1.82 -4.93 -1.50", "Mo -3.13 -0.21 0.00", "S 0.36 -2.07 1.55", "S 0.36 -2.07 -1.55", "Mo 3.55 -3.99 0.00", "Mo 2.13 -1.24 0.00", "S 3.67 -2.12 1.57", "S 3.67 -2.12 -1.57", "S -3.67 -2.03 1.51", "S -3.67 -2.03 -1.51", "Mo -3.32 2.36 0.00", "S -1.70 1.23 1.52", "S -1.70 1.22 -1.52"], "top_of_the_path": ["Ta -0.12 -0.48 1.34", "Mo 3.37 1.89 0.12", "Mo -0.29 2.10 -0.08", "S 1.91 0.75 1.83", "S 1.63 0.85 -1.19", "S -0.12 3.96 1.44", "S -0.04 3.98 -1.59", "Mo -3.43 -3.85 0.00", "S -1.74 -4.85 1.58", "S -1.59 -4.76 -1.38", "Mo 0.15 -4.04 0.28", "S 1.89 -5.09 1.59", "S 1.72 -4.87 -1.39", "Mo -2.17 -0.57 -0.24", "S 0.69 -2.47 2.21", "S 0.00 -1.81 -0.80", "Mo 3.51 -3.98 0.05", "Mo 2.15 -1.18 0.31", "S 3.82 -2.14 1.65", "S 3.52 -2.05 -1.46", "S -3.50 -1.84 1.40", "S -3.54 -1.99 -1.64", "Mo -3.52 2.12 -0.11", "S -1.92 1.19 1.51", "S -1.89 1.28 -1.71"]}, "notes_on_the_results": {"doubts": ["The top is a crossing of two electronic states, and not a smooth saddle. Other functionals would put that crossing elsewhere, so their single points there are probably too low."]}, "run_times": ["relaxation with r²SCAN+rVV10 in our DFT code (3 atoms): 6 s on 8 vCPUs (AMD EPYC).", "starting structures, relaxed by the learned potential PET-MAD-S 1.6 (81 atoms): 42 s on 4 vCPUs (AMD EPYC).", "r²SCAN+rVV10 relaxations in our DFT code, with searches for lower electronic states, 13 runs (81 to 82 atoms): 99 to 1,668 s each on 16 vCPUs (AMD EPYC, AMD EPYC 9755, Intel Xeon).", "a search for resting places and paths, by the learned potential PET-MAD-S 1.6 (82 atoms): 1,194 s on 8 vCPUs (AMD EPYC).", "r²SCAN+rVV10 climbing elastic band in our DFT code, with a search for lower electronic states at its top, 4 runs (82 atoms): 1,893 to 4,211 s each on 16 vCPUs (AMD EPYC 9755).", "single points in our DFT code, with searches for lower electronic states, by r²SCAN+rVV10, rev-vdW-DF2, RPBE, 5 runs (1 to 82 atoms): 84 to 2,446 s each on 16 vCPUs (AMD EPYC, AMD EPYC 9755).", "HSE06+rVV10 single point in our DFT code, started from r²SCAN+rVV10's, with searches for lower electronic states, 3 runs (82 atoms): 55 to 95 s each on one H100.", "single points in our DFT code, with searches for lower electronic states, by r²SCAN+rVV10 (81 atoms): 643 s on 16 vCPUs (AMD EPYC 9755).", "HSE06+rVV10 single point in our DFT code, started from r²SCAN+rVV10's, with searches for lower electronic states, 2 runs (1 to 81 atoms): 16 to 60 s each on one H200.", "r²SCAN+rVV10 relaxation of the solid metal in our DFT code (1 atoms): 20 s on 8 vCPUs (AMD EPYC)."]}